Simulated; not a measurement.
{"formula": "PdPt", "space_group": "Pmmn", "property": "magnetic ground state among collinear orders", "method": {"name": "r²SCAN", "program": "dft", "known_error": "On metals with no moment on V to Ni or in an f shell in our tests, it told rightly whether a magnet has a net moment or is an antiferromagnet in 4 of 7, gave moments to 7 of 18 that have no magnetic order, and made weak magnets' moments several times too large. Its competing phases and elements may have used any of our builds. Put on one zero, their energies agreed within 0.13 meV per atom in nine of ten, but about one magnetic run in fifty ended in another state."}, "notes": ["The moments are spins alone, and a site's is that within a sphere whose radius is about 0.4 of its atom's shortest bond.", "The values with spin–orbit coupling rest on a further run, with no atom moved and the spins started along c. All the others leave it out."], "caution": "Some of these results are doubtful; see the notes after them.", "structure": {"origin_choice": 2, "cell": {"a": 2.773, "b": 3.933, "c": 5.548}, "sites": [["Pd", "2a", 0.25, 0.25, 0.1251], ["Pt", "2a", 0.25, 0.25, 0.6237]], "relaxed_in": "r²SCAN", "starting_structure": "a calculated one from the Alexandria database"}, "values": {"magnetic_order": "ferromagnetic", "kind_of_order_is_decided_in_this_method": true, "net_moment_μB_per_formula_unit": 0.86, "magnetisation_T": 0.33, "site_moments_μB": {"Pd": 0.39, "Pt": 0.51}, "spin_polarisation_at_fermi_level_percent": -37, "with_spin_orbit": {"sizes_of_spin_moments_μB": {"Pd": 0.0, "Pt": 0.0}, "net_spin_moment_μB_per_formula_unit": 0.0}, "without_it_on_the_same_k_points": {"sizes_of_spin_moments_μB": {"Pd": 0.39, "Pt": 0.52}, "net_spin_moment_μB_per_formula_unit": 0.88}, "list_of_orders": [{"order": "parallel spins", "energy_meV_per_magnetic_atom": 0}, {"order": "no moments", "energy_meV_per_magnetic_atom": 4.9}]}, "ground_state": {"method": "r²SCAN", "program": "dft", "energy_above_hull_meV_per_atom": 15}, "notes_on_the_results": {"notes": ["By their coarse meshes of k-points, the list's energies can be several meV off.", "The polarisation is averaged over about 0.1 eV, and is negative since it favours the minority spin.", "The crystal lies 15 meV per atom above another structure of this formula, one from the Materials Project in space group R-3m.", "DFT often gives a metal weak moments that the real one lacks, so this one's may not be real.", "This is the lowest state found from 23 collinear starts. The list's distances and energies, per Pd or Pt atom, are from rougher runs with fewer k-points, on the structure relaxed from parallel spins. With the two compared states relaxed and with the full k-points, the best other state lies 5.0 meV per Pd or Pt atom higher.", "Its states at the Fermi level have no value with spin–orbit coupling, since the ground state and the further runs with it and without it don't all have the same net moment, which may or may not be the coupling's doing.", "The moments vanish in a run with spin–orbit coupling, so the magnetic order that is given may exist only without it."]}}